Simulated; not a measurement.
{"formula": "Hf3C2N", "space_group": "P-3m1", "property": "Bader charges", "method": {"name": "r²SCAN, with Bader's analysis of the density", "program": "our DFT code", "known_error": "In our tests on over 100 crystals, our DFT code's and VASP's mean charges of an element differed by 0.01 e in the median, and by about 0.3 e at most, in perchlorates, where our DFT code's match a calculation with all the electrons."}, "notes": ["Sites are numbered by element in the order of the structure's list, and are given only where an element's atoms differ by 0.05 e or more.", "A Bader charge is not an oxidation state: in a salt it's usually smaller, and in an alloy it also counts how the atoms share the space.", "Our own script averages the atoms' charges, and gives any maximum of the density on a bond between two like atoms of a non-metal or metalloid to those atoms.", "Electrons between the atoms, as in an electride, count as an atom's unless the density has a maximum there.", "The values leave out spin–orbit coupling."], "caution": "The crystal's structure or ground state is in some doubt; see the notes after the results.", "values": {"mean_charges_e": {"Hf": 2.09, "C": -2.17, "N": -1.92}, "charges_of_unlike_sites_e": {"Hf1": 2.02, "Hf2": 2.12}, "mean_basin_volumes_Å3": {"Hf": 11.0, "C": 13.7, "N": 12.9}}, "structure": {"cell": {"a": 3.258, "c": 7.98}, "sites": [["Hf", "1a", 0, 0, 0], ["Hf", "2d", "1/3", "2/3", 0.3286], ["C", "2d", "1/3", "2/3", 0.8281], ["N", "1b", 0, 0, 0.5]], "relaxed_in": "r²SCAN", "starting_structure": "a calculated one, made by putting other elements into a structure from the Materials Project or the Crystallography Open Database and relaxing it with the learned potential PET-OMat"}, "ground_state": {"method": "r²SCAN", "program": "our DFT code", "energy_above_hull_meV_per_atom": 7, "magnetic_order": "none"}, "notes_on_the_results": {"notes": ["The remaining notes are on the crystal's structure and ground state.", "The crystal lies 7 meV per atom above another structure of this formula, one from Alexandria in space group Immm."]}, "run_times": {"this_property": ["Our DFT code, r²SCAN single point with Bader charges (6 atoms, 1,125 k-points): 17 s on 4 vCPUs (AMD EPYC)."]}}